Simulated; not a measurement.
{"formula": "Sr3GaP3", "space_group": "Cmce", "property": "electronic permittivity and Born charges", "method": {"name": "HSE06 perturbation theory, with the ions held, on the structure from r²SCAN+rVV10", "program": "dft", "known_error": "In our tests of HSE06 on 19 crystals without moments, the electronic permittivity was typically 2% from the measured one, and at worst 35% too low."}, "notes": ["Those differ slightly, which adds to the error of any difference between the runs, and can by itself fail a check.", "The indices and the reflectance, at normal incidence, hold well below the gap and above the vibrations, and the polarisability is by Clausius and Mossotti's relation. A single permittivity is a mean over directions, and the single index and the reflectance follow from the mean electronic permittivity. The principal indices are listed lowest first, and the birefringence is their spread.", "Tensors have x along a and y in the plane of a and b, and a Born tensor is that of the atom at its site's listed position, with a row for each direction of the field. An element's sites are numbered in the structure's order.", "The structure's stability wasn't tested in HSE06."], "caution": "Some of these results are doubtful; see the notes after them.", "values": {"electronic_permittivity": 7.3, "refractive_index": 2.7, "principal_refractive_indices": [2.647, 2.693, 2.763], "birefringence": 0.115, "reflectance_below_the_gap": 0.211, "electronic_polarisability_Å3_per_formula_unit": 29.9, "electronic_permittivity_tensor": [[7.63, 0, 0], [0, 7.01, 0], [0, 0, 7.25]], "born_charges_e": [{"site": "Sr1", "mean": 2.26, "tensor": [[1.97, 0, 0], [0, 2.38, -0.54], [0, -0.17, 2.43]]}, {"site": "Sr2", "mean": 2.46, "tensor": [[2.61, -0.05, 0.03], [-0.43, 2.43, 0.42], [-0.05, 0.05, 2.35]]}, {"site": "Ga", "mean": 2.02, "tensor": [[2.57, 0, 0], [0, 1.68, -0.35], [0, -0.48, 1.8]]}, {"site": "P1", "mean": -2.87, "tensor": [[-3.16, 0, 0], [0, -2.85, 0.51], [0, 0.53, -2.59]]}, {"site": "P2", "mean": -3.17, "tensor": [[-3.3, -0.29, -0.49], [-0.26, -3.03, -0.29], [-0.5, -0.32, -3.17]]}]}, "structure": {"cell": {"a": 18.733, "b": 6.382, "c": 12.385}, "sites": [["Sr", "8f", 0, 0.1781, 0.1492], ["Sr", "16g", 0.1764, 0.1901, 0.8692], ["Ga", "8d", 0.4138, 0, 0], ["P", "8f", 0, 0.2042, 0.3983], ["P", "16g", 0.1588, 0.2044, 0.6199]], "relaxed_in": "r²SCAN+rVV10", "starting_structure": "a measured one from the Crystallography Open Database"}, "ground_state": {"method": "r²SCAN+rVV10", "program": "dft", "energy_above_hull_meV_per_atom": 0, "magnetic_order": "none"}, "notes_on_the_results": {"notes": ["The field's k-mesh was a little too coarse. So HSE06's response is corrected by two thirds of the change that r²SCAN shows from that mesh to a converged one, since HSE06's electronic permittivity changed by about that share in our tests. Uncorrected, the mean electronic permittivity is 7.09.", "Where the gap without exact exchange is narrow or closed, as it is here, HSE06's electronic permittivity can be far off.", "The remaining notes are on the crystal's structure and ground state.", "Learned potentials relaxed some other structures of this formula and put them higher, and DFT didn't calculate them, so one may still be lower.", "At its size, the gap in r²SCAN+rVV10 is typically 20 to 40% too narrow, by our tests, and can be under half the real one."]}, "run_times": {"this_property": ["HSE06 single point (28 atoms, 12 k-points): 44 s on 16 vCPUs (AMD EPYC).", "HSE06 DFPT permittivity and Born charges with their ground state (28 atoms, 12 k-points): 41 min on 32 vCPUs (AMD EPYC).", "r²SCAN DFPT permittivity and Born charges with their ground state (28 atoms, 12 k-points): 3.2 min on 16 vCPUs (AMD EPYC).", "r²SCAN DFPT permittivity and Born charges with their ground state (28 atoms, 45 k-points, further k-points of its own for the field's response): 3.0 min on 16 vCPUs (AMD EPYC).", "Together these used 23 vCPU-hours."]}}